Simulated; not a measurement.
{"formula": "Sr3ZnN", "space_group": "Pm-3m", "property": "magnetic ground state among collinear orders", "method": {"name": "r²SCAN+rVV10", "program": "dft", "known_error": "On metals with no moment on V to Ni or in an f shell in our tests, it told rightly whether a magnet has a net moment or is an antiferromagnet in 4 of 7, gave moments to 7 of 18 that have no magnetic order, and made weak magnets' moments several times too large. Its competing phases and elements may have used any of our builds. Put on one zero, their energies agreed within 0.13 meV per atom in nine of ten, but about one magnetic run in fifty ended in another state."}, "notes": ["The moments are spins alone, and a site's is that within a sphere whose radius is about 0.4 of its atom's shortest bond."], "caution": "Some of these results are doubtful; see the notes after them.", "structure": {"cell": {"a": 5.217}, "sites": [["Sr", "3c", 0, 0.5, 0.5], ["Zn", "1a", 0, 0, 0], ["N", "1b", 0.5, 0.5, 0.5]], "relaxed_in": "r²SCAN+rVV10", "starting_structure": "a calculated one from the Alexandria database"}, "values": {"magnetic_order": "antiferromagnetic", "kind_of_order_is_decided_in_this_method": true, "net_moment_μB_per_formula_unit": 0.0, "site_moments_μB": {"Zn": [0.59, -0.59]}, "list_of_orders": [{"order": "the ground state's order (spins opposed in all of the Zn–Zn pairs at 5.21 Å)", "energy_meV_per_magnetic_atom": -122}, {"order": "spins opposed in 2/3 of the Zn–Zn pairs at 5.21 Å (0.4 μB on Zn)", "energy_meV_per_magnetic_atom": -84}, {"order": "spins opposed in 1/3 of the Zn–Zn pairs at 5.21 Å (0.2 μB on Zn)", "energy_meV_per_magnetic_atom": -42}, {"order": "parallel spins (no moment on Zn)", "energy_meV_per_magnetic_atom": 0}]}, "ground_state": {"method": "r²SCAN+rVV10", "program": "dft", "energy_above_hull_meV_per_atom": 66}, "notes_on_the_results": {"notes": ["By their coarse meshes of k-points, the list's energies can be several meV off.", "Spins are opposed in all of the Zn–Zn pairs at 5.22 Å and in none at 7.38 Å. The spins form alternating (111) layers, 3.0 Å apart. Only some starts reach its moments, and DFT often gives such a metal moments that the real one lacks, so this one's may not be real.", "This is the lowest state found from six collinear starts. The list's distances and energies, per Zn, are from rougher runs with fewer k-points, on the structure relaxed from parallel spins. With the two compared states relaxed and with the full k-points, this state lies 125 meV per Zn below parallel spins.", "The ground state's bands, in r²SCAN+rVV10, touch or overlap only slightly, and that functional can close a real gap."]}}